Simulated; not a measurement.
{"formula": "BaSi6ON8", "space_group": "Imm2", "property": "orbital make-up of the electronic states", "method": {"name": "r²SCAN, with Löwdin's projections of the states", "program": "our DFT code", "known_error": "In our tests on 61 crystals, our DFT code and VASP agreed within 0.05 eV on a centre and 1 point on a share nine times in ten, but another choice of orbitals often changes a share by 10 to 60% of itself, and typically moves a centre by 0.1 eV, or by 0.3 for an early metal's d and 0.7 for a metal's p."}, "notes": ["Our DFT code projects the states on free atoms' orbitals, made orthogonal by Löwdin's method, and our own script averages over energy, so counts and shares are approximate.", "A shell's centre is the mean energy of the middle 80% of its filled states, over all its element's atoms, and its marks are the means around their 10% and 90% points. Its count includes its share of the bonds, so a formally empty shell has one too.", "What a shell has below the lowest energy that is counted, as in the 2s bands of N, O and F, is left out, so its count can be short.", "Energies are from the valence-band top, and states are counted down to −12 eV, or −17 for Ba 5p. A shell may have gaps between its marks, so its centre is a mean and needn't be a level. Weight in a distant band can pull a mark far out, and the centre too.", "The shares of the highest filled and the lowest empty state are means over any states that are degenerate with them. Those within 0.3 eV can differ, since a flatter band nearby can outweigh that state.", "The rest of the states lies in shells that aren't named, such as most elements' outer s, or in no orbital, as between the atoms. Most metals' empty p shells aren't projected on, so their neighbours' counts and shares take in part of that weight.", "The empty d shell of Ba is projected on for the shares, and not for the counts.", "The d shell of Ba is wide enough to take in part of the neighbours' states, so its weight in the filled states can be too high.", "These states are calculated without spin–orbit coupling, which would split Ba 5p.", "The remaining notes are on the crystal's structure and ground state.", "The gap in r²SCAN is typically 20 to 30% too narrow, by our tests."], "structure": {"cell": {"a": 8.121, "b": 9.716, "c": 4.841}, "sites": [["Ba", "2a", 0, 0, 0], ["Si", "4d", 0, 0.3389, 0.4616], ["Si", "8e", 0.1959, 0.3406, 0.9653], ["O", "2b", 0, 0.5, 0.3791], ["N", "4c", 0.2281, 0, 0.4358], ["N", "4d", 0, 0.3121, 0.8112], ["N", "8e", 0.1747, 0.2776, 0.3038]], "relaxed_in": "r²SCAN", "starting_structure": "a calculated one from the Materials Project"}, "values": {"filled_shells": {"Ba 5p": {"electrons_per_atom": 6.0, "centre_eV": -11.66, "lower_mark_eV": -11.8, "upper_mark_eV": -11.4}, "Si 3p": {"electrons_per_atom": 1.1, "centre_eV": -5.09, "lower_mark_eV": -8.0, "upper_mark_eV": -2.3}, "O 2p": {"electrons_per_atom": 5.2, "centre_eV": -4.73, "lower_mark_eV": -9.1, "upper_mark_eV": -1.9}, "N 2p": {"electrons_per_atom": 4.6, "centre_eV": -3.46, "lower_mark_eV": -7.6, "upper_mark_eV": -0.7}}, "shares_within_0.3_eV_of_the_valence_band_top_percent": {"N 2p": 90, "Si 3p": 3, "Ba 5d": 2, "O 2p": 2, "the rest": 4}, "shares_within_0.3_eV_of_the_conduction_band_bottom_percent": {"Ba 5d": 50, "Si 3p": 22, "N 2p": 5, "the rest": 22}, "shares_of_the_highest_filled_state_percent": {"N 2p": 88, "O 2p": 5, "Si 3p": 2, "Ba 5d": 1, "the rest": 4}, "shares_of_the_lowest_empty_state_percent": {"Ba 5d": 61, "Si 3p": 17, "N 2p": 3, "the rest": 19}}, "ground_state": {"method": "r²SCAN", "program": "our DFT code", "energy_above_hull_meV_per_atom": 0, "magnetic_order": "none"}, "notes_on_the_results": {"notes": ["The highest energy at which Ba 5p holds most of the states is −11.43 eV, and the next band begins 1.40 eV above that."]}, "run_times": {"this_property": ["Our DFT code, r²SCAN single point with density of states, 2 runs (16 atoms, 6×6×6 k-mesh, 13×13×13 k-mesh for the density of states): 24 to 44 s each on 16 vCPUs (AMD EPYC).", "Of these, the runs added for the analysis of the shells used 12 vCPU-minutes.", "Of these, the runs added for the analysis of the band edges used 6.4 vCPU-minutes."]}}